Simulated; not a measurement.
{"material": "amorphous Si₈₆B₁₄ oxide", "family": "silicate glasses and oxynitrides", "design": {"base": "Si", "second": "B", "second_percent": 14, "third": null, "third_percent": 0, "fourth": null, "fourth_percent": 0, "nitrogen": 0}, "nominal_atomic_percent": {"B": 4.78, "O": 65.87, "Si": 29.35}, "method": "One cell of this glass, which learned potentials quenched from the melt and DFT then relaxed. One cell's values scatter about the glass's. Springs kept the hot anions from pairing. So fast a quench leaves more disorder than a real glass has, and the composition may really crystallise or unmix. VASP then calculated the cells in r²SCAN+rVV10 at one k-point, without spin. A cell counts as relaxed if no force is over 0.15 eV/Å. A learned potential proposes how the ions follow a strain or a field, and directions in which it slides are pinned. That can leave one cell's modulus a fifth too high. The moduli are Voigt's averages, an upper bound. Neighbours are counted within 1.32 times the cation's usual distance to its three nearest anions, and their means are over the cations. The mean bond length averages each kind of bond's median. The formation energy is from the elements' crystals and molecules, whose runs had their own cutoff and k-meshes, with no correction. The electrons' responses are plain r²SCAN's. The spectrum is of independent electrons on a finer mesh, with the empty bands raised by HSE06's shift. Tauc's line is fitted where α is 30,000 to 200,000 per cm, and no gap is given where it ends well below the cells' lowest transitions. The index is at 633 nm, from ε∞ in a finite field, with that spectrum's dispersion.", "check_against_measurements": {"summary": "Against measurements on dense films and bulk glasses of oxides and oxynitrides, this method's mean error, and its root-mean-square error in a change, were: density 1% low and 5% (45 cases); Young's modulus 18% low and 21% (29 cases); index 1% high and 3% (34 cases); dielectric constant κ 3% low and 37% (76 cases); Tauc gap 13% low and 23% (31 cases, and 1 with no value). Over amorphous materials of all sorts, they were 1% high and 2% for 50 bond lengths, and 1% high and 13% for 53 coordination numbers. No formation energy or thermal conductivity was compared.", "properties": {"density": {"bar": "met", "least_change_taken_as_resolved": "12%"}, "Young's modulus": {"bar": "missed, with an error in a change of 21% (23% among films), against a bar of 11% and 64% for predicting no change", "least_change_taken_as_resolved": "26%"}, "refractive index": {"bar": "missed, with an error in a change of 4.1% among films, against a bar of 3.5% and 19% for predicting no change", "least_change_taken_as_resolved": "7%"}, "dielectric constant κ": {"bar": "missed, with an error in a change of 37% (45% among films), against a bar of 15% and 90% for predicting no change", "least_change_taken_as_resolved": "57%"}, "Tauc gap": {"bar": "missed, with an error in a change of 23%, against a bar of 9% and 39% for predicting no change", "least_change_taken_as_resolved": "26%"}, "mean bond length": {"bar": "missed, with an error in a change of 2.7% among films, against a bar of 2% and 22% for predicting no change", "least_change_taken_as_resolved": "4%"}, "mean coordination number": {"bar": "missed, with an error in a change of 13% (15% among films), against a bar of 10% and 69% for predicting no change", "least_change_taken_as_resolved": "17%"}}}, "atoms_in_the_cell": {"B": 4, "O": 64, "Si": 29}, "density_g_per_cm3": 2.106, "youngs_modulus_gpa": 57.835, "mean_coordination": 3.879, "mean_bond_length_angstrom": 1.599, "formation_energy_ev_per_atom": -2.912, "static_dielectric_constant": 3.493, "refractive_index": 1.443, "tauc_gap_ev": 8.242, "bulk_modulus_gpa": 31.15, "shear_modulus_gpa": 24.289, "electronic_dielectric_constant": 2.062, "hse06_gap_between_levels_at_gamma_ev": 7.329, "failures": [], "structure_from_the_learned_potential": {"cubic_cell_side_angstrom": 11.4, "positions_angstrom": {"B": [[10.112, 1.409, 9.793], [2.81, 0.323, 9.863], [6.794, 8.901, 4.445], [4.685, 1.482, 2.355]], "O": [[2.738, 7.675, 3.075], [6.103, 4.015, 4.313], [11.113, 5.458, 4.592], [9.888, 5.021, 6.701], [0.669, 9.712, 1.092], [10.307, 5.353, 2.105], [1.532, 1.346, 4.429], [11.05, 3.137, 3.401], [7.081, 9.017, 3.112], [5.758, 7.348, 8.2], [9.538, 9.029, 1.834], [7.731, 9.671, 7.373], [1.005, 5.482, 7.128], [1.754, 0.565, 9.036], [11.285, 7.274, 0.696], [5.17, 4.81, 8.522], [0.173, 8.04, 3.157], [6.558, 0.408, 8.437], [3.465, 0.982, 2.725], [10.438, 1.349, 5.17], [9.048, 3.588, 0.115], [4.664, 10.348, 7.387], [8.765, 1.659, 9.803], [1.167, 8.074, 7.377], [10.523, 0.197, 9.363], [7.535, 8.402, 9.908], [3.419, 6.517, 7.323], [5.409, 8.015, 0.113], [7.659, 2.331, 2.999], [3.807, 5.109, 3.392], [0.565, 3.356, 5.835], [0.14, 4.73, 11.328], [4.862, 2.858, 2.291], [6.703, 3.325, 10.201], [8.268, 11.261, 2.466], [10.15, 8.747, 6.323], [1.148, 9.297, 5.084], [0.827, 9.652, 9.858], [7.678, 4.077, 7.872], [8.721, 4.493, 3.931], [3.82, 0.062, 5.16], [4.051, 0.67, 9.4], [1.531, 5.559, 2.034], [0.375, 10.538, 7.342], [8.062, 2.573, 5.545], [9.856, 2.627, 7.474], [5.464, 10.021, 9.981], [8.368, 7.258, 7.644], [8.82, 0.423, 6.894], [5.729, 0.621, 2.271], [3.796, 2.722, 4.655], [7.384, 1.516, 0.554], [3.819, 6.634, 9.888], [7.272, 9.782, 0.63], [9.944, 4.553, 9.266], [5.562, 9.318, 4.961], [2.629, 11.062, 11.065], [1.866, 6.862, 5.191], [11.001, 2.344, 10.279], [6.428, 0.117, 5.87], [2.733, 8.473, 11.379], [7.286, 5.852, 9.674], [7.77, 8.306, 5.213], [3.817, 6.319, 1.089]], "Si": [[11.082, 8.552, 1.695], [4.628, 3.733, 3.664], [5.056, 10.632, 5.806], [0.25, 2.286, 4.663], [9.296, 4.099, 7.868], [4.526, 6.32, 8.475], [7.282, 1.082, 2.088], [0.509, 10.932, 8.9], [6.663, 4.476, 9.073], [2.985, 6.164, 2.451], [1.491, 8.01, 4.104], [0.165, 5.75, 1.18], [7.948, 2.548, 10.891], [8.076, 9.708, 2.028], [6.426, 9.081, 10.866], [8.564, 8.5, 6.612], [7.597, 3.371, 4.214], [10.275, 4.588, 3.5], [7.382, 11.232, 7.165], [10.41, 3.827, 10.633], [9.297, 1.775, 6.219], [3.936, 7.397, 11.303], [0.326, 9.17, 6.505], [7.266, 7.239, 8.835], [11.371, 4.845, 6.076], [3.135, 1.262, 4.292], [5.16, 11.061, 8.797], [1.709, 9.709, 11.232], [1.92, 6.761, 6.805]]}}, "structure_relaxed_by_dft": {"cubic_cell_side_angstrom": 11.405, "positions_angstrom": {"B": [[10.109, 1.412, 9.782], [2.811, 0.327, 9.864], [6.794, 8.893, 4.461], [4.688, 1.476, 2.362]], "O": [[2.739, 7.676, 3.079], [6.103, 4.018, 4.321], [11.127, 5.469, 4.589], [9.892, 5.021, 6.688], [0.677, 9.716, 1.096], [10.311, 5.367, 2.104], [1.525, 1.343, 4.423], [11.051, 3.148, 3.395], [7.096, 9.036, 3.131], [5.767, 7.358, 8.211], [9.543, 9.033, 1.833], [7.749, 9.667, 7.386], [1.006, 5.483, 7.13], [1.755, 0.564, 9.031], [11.293, 7.283, 0.69], [5.17, 4.817, 8.514], [0.175, 8.037, 3.153], [6.563, 0.411, 8.434], [3.469, 0.97, 2.734], [10.43, 1.358, 5.167], [9.047, 3.594, 0.102], [4.666, 10.348, 7.397], [8.757, 1.657, 9.801], [1.173, 8.081, 7.377], [10.522, 0.198, 9.352], [7.544, 8.405, 9.921], [3.423, 6.528, 7.324], [5.414, 8.017, 0.105], [7.666, 2.329, 3.02], [3.801, 5.107, 3.395], [0.564, 3.355, 5.829], [0.137, 4.733, 11.333], [4.862, 2.855, 2.301], [6.697, 3.32, 10.197], [8.286, 11.27, 2.469], [10.157, 8.735, 6.323], [1.148, 9.299, 5.08], [0.831, 9.662, 9.858], [7.685, 4.09, 7.876], [8.725, 4.5, 3.937], [3.818, 0.054, 5.167], [4.058, 0.672, 9.404], [1.528, 5.567, 2.034], [0.371, 10.54, 7.338], [8.06, 2.589, 5.564], [9.863, 2.63, 7.483], [5.481, 10.031, 9.984], [8.379, 7.25, 7.661], [8.821, 0.423, 6.892], [5.742, 0.621, 2.28], [3.796, 2.714, 4.656], [7.395, 1.528, 0.566], [3.823, 6.642, 9.889], [7.272, 9.79, 0.642], [9.947, 4.569, 9.261], [5.556, 9.307, 4.97], [2.627, 11.07, 11.068], [1.867, 6.862, 5.194], [10.997, 2.353, 10.263], [6.434, 0.094, 5.87], [2.734, 8.475, 11.381], [7.276, 5.852, 9.689], [7.763, 8.291, 5.232], [3.817, 6.323, 1.089]], "Si": [[11.088, 8.559, 1.693], [4.627, 3.733, 3.671], [5.054, 10.622, 5.812], [0.243, 2.285, 4.654], [9.302, 4.107, 7.863], [4.53, 6.328, 8.475], [7.294, 1.086, 2.098], [0.506, 10.939, 8.895], [6.66, 4.476, 9.074], [2.987, 6.165, 2.451], [1.49, 8.008, 4.105], [0.164, 5.758, 1.176], [7.945, 2.549, 10.889], [8.082, 9.716, 2.037], [6.434, 9.09, 10.877], [8.572, 8.488, 6.621], [7.601, 3.38, 4.227], [10.278, 4.602, 3.5], [7.391, 11.226, 7.17], [10.412, 3.837, 10.628], [9.296, 1.779, 6.229], [3.94, 7.401, 11.307], [0.324, 9.171, 6.502], [7.273, 7.242, 8.849], [11.381, 4.847, 6.072], [3.13, 1.252, 4.299], [5.166, 11.07, 8.803], [1.714, 9.714, 11.235], [1.923, 6.763, 6.811]]}}, "run_times": ["melt and quench on the learned potential PET-MAD-S 1.6 (with VASP's single points, to correct its pressure), 4 runs (97 to 100 atoms): 2,689 to 5,242 s each on 4 vCPUs (AMD EPYC, Intel Xeon).", "r²SCAN+rVV10 relaxation in VASP, 6 runs (97 to 102 atoms): 244 to 503 s each on 16 vCPUs (AMD EPYC).", "r²SCAN response to a field in VASP, 4 runs (97 to 102 atoms): 822 to 2,490 s each on 16 vCPUs (AMD EPYC).", "r²SCAN+rVV10 force constants in VASP, 4 runs (97 to 102 atoms): 440 to 667 s each on 16 vCPUs (AMD EPYC).", "r²SCAN+rVV10 elastic constants in VASP, 6 runs (97 to 102 atoms): 660 to 1,147 s each on 16 vCPUs (AMD EPYC, Intel Xeon).", "HSE06 levels in VASP, 4 runs (97 to 102 atoms): 103 to 166 s each on 16 vCPUs (AMD EPYC).", "r²SCAN optical spectrum in VASP, 4 runs (97 to 102 atoms): 359 to 606 s each on 16 vCPUs (AMD EPYC, Intel Xeon).", "melt and quench on the learned potential PET-MAD-S 1.6, 2 runs (102 atoms): 3,012 to 3,127 s each on 4 vCPUs (Intel Xeon).", "r²SCAN response to a field in VASP (again, by damped steps, as the Born charges had missed their sum rule), 3 runs (97 to 102 atoms): 1,709 to 2,538 s each on 16 vCPUs (AMD EPYC)."]}